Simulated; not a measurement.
{"formula": "CuTh2(PO4)3", "space_group": "C2/c", "property": "relaxed structure and formation energy", "method": {"name": "r²SCAN", "program": "our DFT code", "known_error": "On oxides and halides in our tests, it missed measured formation enthalpies by 0.07 eV per atom and volumes by 1% on average. Its competing phases and elements may have used any of our builds. Put on one zero, their energies agreed within 0.13 meV per atom in nine of ten, but about one magnetic run in fifty ended in another state."}, "notes": ["The values with spin–orbit coupling rest on a further run, with no atom moved. All the others leave it out. In our tests on ThN and ThTe, the coupling raised the formation energy by 0.01 eV per atom in our DFT code, but by 0.06 and 0.03 in VASP.", "The hull is built from a list of measured and predicted phases of these elements, in the same method. Most of those were relaxed by a learned potential and then loosely by DFT, which in a few left the potential's cell as it was.", "In our tests the cohesive energies of 22 transition metals missed by 0.4 eV per atom on average, and a compound carries its elements' errors in proportion.", "In our tests the cohesive energies of Th to Cm missed by up to 1 eV per atom.", "A label such as P1 counts that element's sites, in the structure's order.", "The formation energy is relative to fcc Cu, fcc Th, black P (measured enthalpies usually start from red P or else from white P, which lies higher) and O₂ molecules.", "Our list of phases has no other structure of this formula, so none was compared.", "r²SCAN binds monovalent Cu in oxides too weakly against divalent Cu and the metal, by about 0.1 eV for each Cu atom in our test against measurement. So it makes Cu₂O unstable against CuO and Cu, though the real one is stable.", "Thorium has no stable isotope, so this crystal is radioactive.", "r²SCAN puts Cu's and Ag's filled d levels too high, so such a compound's gap is typically 0.8 to 1.5 eV too narrow, and can close."], "values": {"formation_energy_eV_per_atom": -2.919, "energy_above_hull_meV_per_atom": 0, "cohesive_energy_eV_per_atom": 6.25, "band_gap_eV": 3.36, "gap_is_direct": true, "least_direct_gap_eV": 3.36, "density_g_per_cm3": 5.4, "volume_Å3_per_atom": 13.87, "magnetic_order": "none", "formation_energy_with_spin_orbit_eV_per_atom": -2.919, "band_gap_with_spin_orbit_eV": 3.37, "least_direct_gap_with_spin_orbit_eV": 3.37, "dimensions_of_bonding": 3, "is_polar": false, "nearest_neighbours_Å": {"P–O": 1.52, "Cu–O": 1.83, "Th–O": 2.28}, "neighbours": {"Cu": "2 O at 1.83 Å (180° apart)", "Th": "8 O at 2.28 to 2.67 Å [1 more O at 3.26 Å]", "P1 and P2": "4 O at 1.52 to 1.56 Å", "O1": "1 P at 1.56 Å, 1 Cu at 1.83 Å (P–O–Cu 124°) and 1 Th at 2.54 Å", "O2, O3 and O6": "1 P at 1.52 Å and 1 Th at 2.28 to 2.35 Å", "O4 and O5": "1 P at 1.55 to 1.56 Å and 2 Th at 2.39 to 2.67 Å"}, "shortest_distances_of_other_pairs_Å": {"Cu–Cu": 3.53, "Cu–Th": 3.78}, "lowest_mixture_of_other_formulas": [{"formula": "Th4(PO4)4(P2O7)", "space_group": "Pmc2_1", "share_of_atoms": 0.917, "formation_energy_eV_per_atom": -3.131, "structure_is_from": "the Materials Project"}, {"formula": "CuO", "space_group": "C2/c", "share_of_atoms": 0.056, "formation_energy_eV_per_atom": -0.771, "structure_is_from": "the Materials Project"}, {"formula": "Cu", "share_of_atoms": 0.028}], "energy_above_that_mixture_meV_per_atom": -6}, "measured": ["Measured at an unlisted temperature: a = 22.025 Å, b = 6.742 Å, c = 7.019 Å and β = 108.56° (Louër et al., Acta Crystallographica B, 1995; COD 2101405). The relaxed volume is 1.1% larger. In the measured cell, the relaxed fractional coordinates put every atom within 0.16 Å of its measured place.", "Measured: volume 13.72 Å³/atom (diffraction)."], "structure": {"cell": {"a": 22.249, "b": 6.758, "c": 7.059, "beta": 109.77}, "sites": [["Cu", "4a", 0, 0, 0], ["Th", "8f", 0.1398, 0.3535, 0.1239], ["P", "4e", 0, 0.3571, 0.25], ["P", "8f", 0.1813, 0.182, 0.6685], ["O", "8f", 0.0351, 0.2219, 0.1424], ["O", "8f", 0.0523, 0.4837, 0.3923], ["O", "8f", 0.1451, 0.0128, 0.1123], ["O", "8f", 0.1522, 0.3144, 0.7971], ["O", "8f", 0.1718, 0.3123, 0.4807], ["O", "8f", 0.2484, 0.3544, 0.2168]], "relaxed_in": "r²SCAN", "before_relaxation": {"source": "a measured one from the Crystallography Open Database", "space_group": "C2/c", "cell": {"a": 22.025, "b": 6.742, "c": 7.019, "beta": 108.56}, "sites": [["Cu", "4a", 0, 0, 0], ["Th", "8f", 0.1396, 0.3578, 0.1344], ["P", "4e", 0, 0.359, 0.25], ["P", "8f", 0.1815, 0.1778, 0.68], ["O", "8f", 0.0331, 0.23, 0.1294], ["O", "8f", 0.0556, 0.486, 0.3762], ["O", "8f", 0.1446, 0.0139, 0.1191], ["O", "8f", 0.154, 0.318, 0.8097], ["O", "8f", 0.1722, 0.307, 0.4871], ["O", "8f", 0.2483, 0.3605, 0.2205]]}}, "notes_on_the_results": {"notes": ["DFT reaches this structure both by itself and after a learned potential has taken the relaxation's first steps. No distortion of lower symmetry was looked for, except any that an order of spins or orbitals brings, so the crystal may be unstable against one.", "Through its 8 O, Th shares edges with 2 Th and 1 P, and corners with 6 P. Through its 4 O, P1 shares corners with 4 Th. Through its 4 O, P2 shares an edge with 1 Th, and corners with 4 Th. That count leaves out Cu.", "The relaxed crystal is itself among the listed phases, one from the Materials Project, and the Materials Project or the COD lists a sample in its space group.", "No moments survive from a start with parallel spins.", "The band gap is direct, at Γ. The valence bands are as high at the zone-boundary point k = (1, 0, 0), to within 0.01 eV. Here k is in the reciprocal axes of the conventional cell."]}, "run_times": {"relaxation_and_ground_state": ["The learned potential PET-MAD, first guess at the structure, which DFT may not use (36 atoms): 20 s on 4 vCPUs (AMD EPYC).", "Our DFT code, r²SCAN single point, 3 runs (36 atoms): from 12 s (20 k-points, spin-polarised) to 17 s (96 k-points) on 16 vCPUs (AMD EPYC), summing to 44 s.", "Our DFT code, r²SCAN single point (36 atoms, 15 k-points): 16 s on 4 vCPUs (AMD EPYC).", "Our DFT code, r²SCAN relaxation, 2 runs (36 atoms, 7 steps): 17 s (20 k-points) and 19 s (15 k-points) on 16 vCPUs (AMD EPYC).", "Our DFT code, r²SCAN single point with band energies, 2 runs (36 atoms, 20 k-points): 9 s (bands at 11 k-points) and 17 s (bands at 48 k-points) on 16 vCPUs (AMD EPYC).", "Our DFT code, r²SCAN+SOC single point with band energies (36 atoms, 15 k-points, bands at 11 k-points): 38 s on 16 vCPUs (AMD EPYC).", "Together these used 41 vCPU-minutes."]}}